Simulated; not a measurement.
{"formula": "FeBr2Cl", "space_group": "Imm2", "property": "band gap", "method": {"name": "HSE06, without phonons or spin–orbit coupling", "program": "dft", "known_error": "In our tests on 44 magnetic insulators of 3d metals, HSE06 missed the measured gap, mostly an edge of absorption, by 0.7 eV on average, and was usually too wide."}, "notes": ["Whether the gap is direct is judged in the zone of the magnetic cell, which is 4 times as large as the crystal's primitive cell and folds its bands.", "The remaining notes are on the crystal's structure and ground state.", "r²SCAN+U+rVV10 can choose the wrong magnetic order, or give one to a crystal that really has none."], "structure": {"cell": {"a": 3.534, "b": 10.998, "c": 5.562}, "sites": [["Fe", "2a", 0, 0, 0], ["Br", "4d", 0, 0.3445, 0.3983], ["Cl", "2a", 0, 0, 0.3896]], "relaxed_in": "r²SCAN+U+rVV10 (U = 2.5 eV on Fe)", "starting_structure": "a calculated one from the Alexandria database"}, "values": {"band_gap_eV": 2.49, "gap_type": "indirect, but nearly direct", "least_direct_gap_eV": 2.51, "sizes_of_the_largest_moments_within_atomic_spheres_μB": {"Fe": 3.88, "Cl": 0.2, "Br": 0.19}}, "ground_state": {"method": "r²SCAN+U+rVV10", "program": "dft", "energy_above_hull_meV_per_atom": 60, "band_gap_eV": 1.89, "magnetic_order": "antiferromagnetic"}, "run_times": {"this_property": ["HSE06 single point with band energies (16 atoms, 18 k-points, bands at 9 k-points, spin-polarised): 1.8 min on 16 vCPUs (Intel Xeon)."]}}